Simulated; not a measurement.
{"formula": "YPdIn5", "space_group": "P4/mmm", "property": "relaxed structure and formation energy", "method": {"name": "r²SCAN", "program": "dft", "known_error": "On alloys and other crystals with few anions or none in our tests, it missed measured formation enthalpies by 0.05 eV per atom and volumes by 1.5% on average. Its competing phases and elements may have used one too. Put on one zero, their energies agreed within 0.13 meV per atom in nine of ten, but about one magnetic run in fifty ended in another state."}, "notes": ["A learned potential took the relaxation's first steps, and DFT finished it. No distortion of lower symmetry was looked for, except any that an order of spins or orbitals brings, so the crystal may be unstable against one.", "The hull is built from a list of measured and predicted phases of these elements, in the same method. Most of those were relaxed by a learned potential and then loosely by DFT, which in a few left the potential's cell as it was.", "In our tests the cohesive energies of 22 transition metals missed by 0.4 eV per atom on average, and a compound carries its elements' errors in proportion.", "The states at the Fermi level are averaged over about 0.1 eV.", "A label such as In1 counts that element's sites, in the structure's order.", "Our list of phases has no other structure of this formula, so none was compared."], "values": {"formation_energy_eV_per_atom": -0.511, "energy_above_hull_meV_per_atom": 9, "cohesive_energy_eV_per_atom": 3.4, "band_gap_eV": 0.0, "states_at_fermi_level_per_eV_per_atom": 0.4, "unenhanced_sommerfeld_coefficient_mJ_per_K2_per_mol_of_atoms": 0.94, "density_g_per_cm3": 7.82, "volume_Å3_per_atom": 23.33, "magnetic_order": "none", "dimensions_of_bonding": 3, "is_polar": false, "nearest_neighbours_Å": {"Pd–In": 2.79, "In–In": 3.01, "Y–In": 3.22}, "neighbours": {"Y": "12 In (8 at 3.22 and 4 at 3.32 Å)", "Pd": "8 In at 2.79 Å [cube]", "In1": "8 In at 3.22 Å and 4 Y at 3.32 Å [cuboctahedron]", "In2": "2 Pd at 2.79 Å, 7 In (1 at 3.01, 2 at 3.22 and 4 at 3.32 Å) and 2 Y at 3.22 Å"}, "shortest_distances_of_other_pairs_Å": {"Y–Pd": 3.71}, "lowest_mixture_of_other_formulas": [{"formula": "YPd2In7", "space_group": "I4/mmm", "share_of_atoms": 0.714, "formation_energy_eV_per_atom": -0.517, "structure_is_by_analogy": true}, {"formula": "YIn3", "space_group": "Pm-3m", "share_of_atoms": 0.286, "formation_energy_eV_per_atom": -0.528, "structure_is_from": "the Materials Project"}], "energy_above_that_mixture_meV_per_atom": 9}, "structure": {"cell": {"a": 4.693, "c": 7.416}, "sites": [["Y", "1a", 0, 0, 0], ["Pd", "1b", 0, 0, 0.5], ["In", "1c", 0.5, 0.5, 0], ["In", "4i", 0, 0.5, 0.2968]], "relaxed_in": "r²SCAN", "before_relaxation": {"source": "a calculated one from the Open Quantum Materials Database", "space_group": "P4/mmm", "cell": {"a": 4.722, "c": 7.482}, "sites": [["Y", "1a", 0, 0, 0], ["Pd", "1b", 0, 0, 0.5], ["In", "1c", 0.5, 0.5, 0], ["In", "4i", 0, 0.5, 0.2961]]}}, "notes_on_the_results": {"notes": ["The formation energy is relative to hcp Y (ferromagnetic in r²SCAN, unlike the real metal; the moments lower it by about 40 meV per atom), fcc Pd (ferromagnetic in r²SCAN, unlike the real metal; the moments lower it by about 10 meV per atom) and tetragonal In.", "The relaxed crystal is itself among the listed phases, one from OQMD.", "No moments survive from a start with parallel spins."]}, "run_times": {"relaxation_and_ground_state": ["The learned potential PET-MAD, first guess at the structure, which DFT may not use (7 atoms): 10 s on 4 vCPUs (AMD EPYC).", "r²SCAN single point, 4 runs (7 atoms): from 8 s (192 k-points, light settings) to 16 s (576 k-points) on 4 vCPUs (AMD EPYC), summing to 46 s.", "r²SCAN relaxation (7 atoms, 256 k-points, 5 steps): 17 s on 4 vCPUs (AMD EPYC).", "r²SCAN single point with band energies (7 atoms, 294 k-points, bands at 138 k-points): 20 s on 4 vCPUs (AMD EPYC).", "Together these used 6.2 vCPU-minutes."]}}